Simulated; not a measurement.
{"formula": "NaAsS2", "space_group": "P2_1/c", "property": "the band gap in LAK, TASK, mTASK or HLE17, semilocal stand-ins for a hybrid", "method": {"name": "a meta-GGA made for gaps, starting from the crystal as relaxed in r²SCAN", "program": "VASP 6.6.1", "settings": {"functional": "LAK"}, "run_in": "LAK", "in_general": "Each meta-GGA is self-consistent on the ground state's structure and magnetic order, without spin–orbit coupling. Against measured gaps, our mean signed errors for s–p semiconductors and for insulators over 4.5 eV were: TASK +0.1 and −0.5 eV, mTASK +0.4 and +0.5, LAK −0.2 and −2.4, HLE17 −0.3 and −1.7, and r²SCAN −0.6 and −2.5. All were low for oxides with empty d shells, and TASK averaged −0.7 in oxides and fluorides. VASP gives the levels, and our own scripts find the band edges. Any check in GPAW calls Libxc through a wrapper of our own for LAK and HLE17, and makes some of its PAW files afresh."}, "values": {"band_gap_in_LAK_in_eV": 1.66, "excess_of_the_least_direct_gap_over_the_band_gap_in_LAK_in_eV": 0}, "structure": {"cell": {"a": 5.855, "b": 11.526, "c": 5.608, "beta": 90.65}, "sites": [["Na", "4e", -0.0013, 0.1248, 0.2631], ["As", "4e", 0.4423, 0.1444, 0.7499], ["S", "4e", 0.0725, 0.1258, 0.7644], ["S", "4e", 0.4942, 0.6606, 0.1605]], "relaxed_in": "r²SCAN", "starting_structure": "a measured one from the Crystallography Open Database"}, "notes_on_the_results": {"notes": ["Band gap in LAK, by VASP, on the structure that r²SCAN gave: 1.66 eV, direct, at the zone-boundary point k = (0.5, 0, 0). Here k is in the reciprocal axes of the conventional cell.", "Band gap in r²SCAN itself, by our DFT code in the ground state: 1.55 eV, direct, at the zone-boundary point k = (0.5, 0, 0)."]}, "run_times": {"this_calculation": ["VASP, LAK ground state and band-edge search (16 atoms, 24 k-points): 4.8 min on 16 vCPUs (AMD EPYC)."]}}